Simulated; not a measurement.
{"formula": "Ba2YCr3O7", "space_group": "Pmmm", "property": "phonon spectrum", "method": {"name": "harmonic phonons by finite displacements in r²SCAN+U", "program": "The DFT code for the forces and phonopy 4.13 for the interpolation, with our own scripts for the force constants and sums", "known_error": "In our tests of r²SCAN on magnetic insulators, mostly with a U, the highest optical frequency at Γ, without any longitudinal shift, was typically 1% from the measured one and at worst 35% (17 crystals), and the entropy, which lacks the spins' part, up to 22% too low (4)."}, "notes": ["The force constants are from frozen waves at 8 distinct wavevectors, on a superlattice that is at least 7 Å across.", "The LO–TO splitting is from Born charges and ε∞ found by perturbation theory with PBEsol+U, on the crystal as relaxed in PBEsol+U, with a U of 2.8 eV on Cr, so the longitudinal modes and the highest frequency are less sure than the rest.", "The optical frequencies at Γ are without the shift of the longitudinal modes.", "On a superlattice under 10 Å across the displacements may be off by 5% or more, since it has few of the long waves on which they rest.", "The sums over the modes are given whether or not the crystal survives to each temperature, and leave out anharmonicity, thermal expansion and the spins' part.", "An instability between the calculated wavevectors could be missed, as could a weak one to a uniform strain.", "The Debye temperature is that of a Debye spectrum with the same mean frequency, and can lie far from the usual one, which rests on the sound waves.", "The dispersion's lines are in the reciprocal axes of the conventional cell, and run from Γ up to the wave that doubles the primitive cell. A point with * is interpolated, which is least sure for the lowest branches, and can make a real mode imaginary. At ζ = 0 the longitudinal modes have their shift for that direction. On a superlattice under 10 Å across, a low mode with * can be off by half or more, as one was in our test of HfVGe.", "Wavevectors q are in the reciprocal axes of the conventional cell.", "The remaining notes are on the crystal's structure and ground state.", "In our tests on oxides, the gap in r²SCAN with a U missed measured ones by 0.5 eV on average, and was about as often too wide as too narrow.", "r²SCAN+U can choose the wrong magnetic order, or give one to a crystal that really has none."], "caution": "The crystal's structure or ground state is in some doubt; see the notes after the results.", "values": {"has_imaginary_modes": false, "highest_frequency_cm-1": 722, "optical_frequencies_at_gamma_cm-1": [72, 84, 92, 95, 133, 139, 141, 165, 170, 171, 182, 185, 198, 224, 226, 228, 245, 257, 269, 297, 316, 342, 347, 362, 368, 370, 389, 422, 430, 438, 529, 536, 538, 600, 602, 628], "highest_longitudinal_frequency_at_gamma_cm-1": 673, "frequencies_at_zone_boundary_cm-1": {"q = (0, 0, 1/2)": [40, 49, 49, 54, 86, 88, 98, 102, 139, 158, 165, 167, 180, 180, 184, 187, 221, 232, 239, 258, 258, 271, 295, 318, 347, 362, 368, 370, 389, 397, 399, 443, 529, 536, 538, 600, 602, 625, 630], "q = (1/2, 1/2, 1/2)": [77, 94, 100, 105, 118, 120, 122, 147, 155, 161, 166, 195, 203, 203, 206, 218, 220, 240, 246, 296, 301, 311, 349, 350, 350, 357, 372, 385, 386, 390, 424, 463, 495, 500, 568, 576, 646, 669, 721], "q = (1/2, 1/2, 0)": [78, 92, 97, 114, 118, 119, 119, 147, 156, 162, 165, 193, 195, 196, 213, 221, 225, 243, 265, 275, 300, 300, 348, 350, 351, 357, 380, 381, 385, 390, 405, 423, 496, 526, 568, 576, 654, 665, 722], "q = (0, 1/2, 1/2)": [85, 86, 100, 101, 116, 125, 139, 150, 165, 168, 173, 196, 214, 216, 224, 228, 247, 275, 286, 293, 295, 298, 313, 320, 327, 356, 363, 364, 385, 433, 446, 466, 471, 505, 596, 597, 597, 661, 671], "q = (0, 1/2, 0)": [86, 86, 94, 108, 116, 125, 139, 146, 165, 173, 173, 184, 216, 220, 223, 243, 271, 275, 275, 280, 291, 294, 306, 320, 322, 355, 363, 364, 385, 413, 429, 454, 462, 529, 596, 597, 597, 658, 676], "q = (1/2, 0, 1/2)": [87, 95, 96, 102, 118, 129, 131, 133, 146, 154, 159, 201, 205, 215, 225, 239, 248, 270, 277, 299, 305, 327, 329, 338, 343, 344, 344, 362, 379, 396, 441, 476, 512, 516, 527, 529, 530, 653, 709], "q = (1/2, 0, 0)": [92, 95, 95, 96, 113, 133, 134, 134, 145, 158, 159, 193, 217, 225, 230, 234, 237, 248, 290, 298, 305, 329, 329, 334, 338, 340, 343, 364, 378, 397, 420, 440, 476, 527, 529, 530, 571, 652, 710]}, "dispersion_cm-1": {"(ζ, 0, 0)": {"ζ = 0": [0, 0, 0, 72, 84, 93, 95, 133, 141, 147, 165, 170, 171, 182, 198, 217, 224, 226, 228, 245, 257, 287, 297, 316, 342, 347, 368, 370, 389, 410, 422, 430, 438, 529, 536, 538, 600, 628, 673], "ζ = 1/4*": [67, 75, 92, 94, 96, 116, 126, 138, 140, 163, 165, 179, 197, 200, 215, 222, 228, 234, 268, 275, 296, 304, 312, 324, 337, 340, 358, 370, 377, 412, 418, 435, 442, 529, 531, 534, 589, 627, 698], "ζ = 1/2": [92, 95, 95, 96, 113, 133, 134, 134, 145, 158, 159, 193, 217, 225, 230, 234, 237, 248, 290, 298, 305, 329, 329, 334, 338, 340, 343, 364, 378, 397, 420, 440, 476, 527, 529, 530, 571, 652, 710]}, "(0, ζ, 0)": {"ζ = 0": [0, 0, 0, 72, 84, 92, 95, 133, 139, 141, 165, 171, 175, 185, 198, 208, 224, 226, 228, 245, 257, 269, 297, 320, 342, 362, 368, 370, 389, 397, 422, 430, 438, 533, 536, 600, 602, 628, 655], "ζ = 1/4*": [70, 70, 82, 99, 103, 117, 124, 142, 143, 149, 179, 191, 194, 218, 219, 231, 241, 247, 255, 258, 267, 275, 296, 339, 344, 346, 369, 370, 375, 420, 423, 430, 440, 531, 567, 598, 600, 649, 658], "ζ = 1/2": [86, 86, 94, 108, 116, 125, 139, 146, 165, 173, 173, 184, 216, 220, 223, 243, 271, 275, 275, 280, 291, 294, 306, 320, 322, 355, 363, 364, 385, 413, 429, 454, 462, 529, 596, 597, 597, 658, 676]}, "(0, 0, ζ)": {"ζ = 0": [0, 0, 0, 72, 84, 92, 95, 133, 139, 148, 165, 170, 171, 182, 185, 201, 224, 228, 241, 245, 259, 269, 297, 316, 347, 362, 368, 370, 370, 389, 427, 438, 529, 536, 538, 600, 602, 611, 628], "ζ = 1/4*": [23, 26, 46, 63, 73, 96, 100, 119, 139, 153, 166, 166, 176, 181, 185, 193, 221, 229, 243, 250, 259, 270, 296, 317, 347, 362, 368, 370, 379, 389, 418, 441, 529, 536, 538, 600, 602, 617, 630], "ζ = 1/2": [40, 49, 49, 54, 86, 88, 98, 102, 139, 158, 165, 167, 180, 180, 184, 187, 221, 232, 239, 258, 258, 271, 295, 318, 347, 362, 368, 370, 389, 397, 399, 443, 529, 536, 538, 600, 602, 625, 630]}}, "density_of_states": {"bin_width_cm-1": 40, "percent_of_modes": [0, 2, 13, 9, 7, 11, 8, 7, 10, 7, 6, 3, 2, 4, 4, 2, 3, 2, 0]}, "mean_frequency_cm-1": 303, "mean_frequency_by_element_cm-1": {"Ba": 112, "Y": 166, "Cr": 277, "O": 388}, "debye_temperature_of_the_mean_frequency_K": 581, "widest_gap_cm-1": 0, "zero_point_energy_meV_per_atom": 56.3, "vibrational_free_energy_meV_per_atom": {"50 K": 56, "100 K": 54, "200 K": 44, "298 K": 25, "600 K": -71, "1000 K": -254}, "vibrational_entropy_J_per_K_mol_atoms": {"50 K": 1.3, "100 K": 5.5, "200 K": 14.6, "298 K": 22.1, "600 K": 37.7, "1000 K": 50.0}, "isochoric_heat_capacity_J_per_K_mol_atoms": {"50 K": 3.3, "100 K": 9.3, "200 K": 17.0, "298 K": 20.4, "600 K": 23.6, "1000 K": 24.4}, "isochoric_specific_heat_at_298_K_J_per_g_K": 0.421, "mean_on_site_force_constant_N_per_m": {"Ba": 114, "Y": 165, "Cr": 277, "O": 164}, "rms_displacement_along_one_axis_at_298_K_Å": {"Ba": 0.073, "Y": 0.065, "Cr": 0.061, "O": 0.079}, "rms_displacement_along_one_axis_at_0_K_Å": {"Ba": 0.034, "Y": 0.036, "Cr": 0.038, "O": 0.057}, "rms_displacement_by_axis_at_298_K_Å": {"Ba": {"a": 0.074, "b": 0.071, "c": 0.073}, "Y": {"a": 0.063, "b": 0.066, "c": 0.065}, "Cr": {"a": 0.067, "b": 0.054, "c": 0.063}, "O": {"a": 0.085, "b": 0.074, "c": 0.08}}}, "structure": {"cell": {"a": 3.884, "b": 3.96, "c": 11.391}, "sites": [["Ba", "2q", 0, 0, 0.3191], ["Y", "1a", 0, 0, 0], ["Cr", "1h", 0.5, 0.5, 0.5], ["Cr", "2t", 0.5, 0.5, 0.1471], ["O", "1d", 0.5, 0, 0.5], ["O", "2r", 0, 0.5, 0.1246], ["O", "2s", 0.5, 0, 0.125], ["O", "2t", 0.5, 0.5, 0.3233]], "relaxed_in": "r²SCAN+U (U = 1 eV on Cr)", "starting_structure": "a calculated one from the Materials Project"}, "ground_state": {"method": "r²SCAN+U", "program": "dft", "energy_above_hull_meV_per_atom": 54, "magnetic_order": "antiferromagnetic"}, "notes_on_the_results": {"notes": ["The zone's boundary is listed only where a wave doubles the cell. The softest mode there has 37% of its kinetic energy on Ba, 23% on Y, 22% on Cr and 19% on O, and moves the atoms mostly along a.", "The spectrum has no gap wider than 6 cm⁻¹.", "The forces are those of its calculated antiferromagnetic order at 0 K.", "The remaining notes are on the crystal's structure and ground state.", "The lowest calculated mixture of competing phases rests on the fitted energy of Cr, with which that metal's compounds are usually off by 0.1 eV for each of its atoms, and seldom by over 0.3. Alloys and other metal-rich compounds of Cr are left out in r²SCAN+U, and one of them might lower the mixture."]}, "run_times": {"this_property": ["r²SCAN+U single point, 65 runs (spin-polarised): from 24 s (26 atoms, 64 k-points) to 2.5 min (52 atoms, 32 k-points) on 16 vCPUs (AMD EPYC), summing to 80 min.", "PBEsol+U single point, 2 runs (26 atoms, 32 k-points, spin-polarised): 25 to 26 s each on 4 vCPUs (AMD EPYC).", "PBEsol+U single point (26 atoms, 144 k-points, spin-polarised): 21 s on 16 vCPUs (AMD EPYC).", "PBEsol+U search for the lowest filling of the orbitals (26 atoms, 8 k-points, spin-polarised, light settings): 17 s on 4 vCPUs (AMD EPYC).", "PBEsol+U relaxation (26 atoms, 72 k-points, spin-polarised, 6 steps): 29 s on 16 vCPUs (AMD EPYC).", "PBEsol+U single point with band energies, 2 runs (26 atoms, 144 k-points, spin-polarised): 22 s (bands at 24 k-points) and 25 s (bands at 40 k-points) on 16 vCPUs (AMD EPYC).", "PBEsol+U DFPT permittivity and Born charges with their ground state (26 atoms, 64 k-points, 216-point k-mesh for the density and further k-points of its own for the field's response, spin-polarised): 2.7 min on 32 vCPUs (AMD EPYC).", "phonopy, phonon spectrum and thermal properties from given force constants (13 atoms): 3 s on 4 vCPUs (AMD EPYC).", "phonopy, phonon density of states from given force constants (13 atoms): 2 s on 4 vCPUs (AMD EPYC).", "phonopy, phonon dispersion from given force constants (13 atoms): 2 s on 4 vCPUs (AMD EPYC).", "Together these used 23 vCPU-hours."]}}